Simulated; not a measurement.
{"formula": "Ag2In2Te3S", "space_group": "C2", "property": "doping limits", "method": {"name": "r²SCAN+rVV10 supercells of the charged native defects, at one k-point, corrected for their size, and set against HSE06's band edges", "program": "VASP 6.6.1, with our DFT code for the band edges and the permittivity, and pydefect 0.10.1 for the correction", "known_error": "Where two crystals' limits differed by 0.75 eV or more, the one with the lower value had reached the higher measured carrier density in 26 of 26 p-type pairs, mostly against three oxides, and 36 of 47 n-type ones, and in wide gaps the limits can be too hopeful by 0.7 eV or more."}, "notes": ["The limits are from vacancies of Ag, In, Te and S; interstitial Ag, In, Te and S; the antisites S on Ag, S on In, Te on Ag, Te on In, Ag on S, Ag on Te, In on S, In on Te, In on Ag and Ag on In. Net charges are in brackets, with any spin. With its electrons paired, each is taken at its usual charges, or, if it has none, at growing charges of both signs, up to one that is too great for it, and beyond 4 only as far as its ions' full charges lead. Unpaired electrons are tried where one of those states has a level for them. A listed state needn't be the defect's stable one anywhere in the gap, and at a high charge may include carriers that the host traps beside it. The supercell has 48 atoms, and its images lie 11.8 Å apart. There, at one mean-value k-point, away from Γ, VASP relaxed 108 defect structures with PBEsol, and then, with r²SCAN+rVV10, each defect's best at each charge that it held. A relaxation stops, often at its first step in the second functional, once it is predicted to gain under 4 meV more in the first or 8 meV in the second, and that gain is counted. One that runs out of steps may have up to 50 meV left. The size correction (after Kumagai and Oba) uses a static permittivity of 11.6 to 12.4 by axis.", "A limit is the Fermi level at which the first of these native defects costs nothing, and says nothing of whether a dopant dissolves or is shallow.", "The remaining notes are on the crystal's structure and ground state.", "r²SCAN+rVV10 puts Cu's and Ag's filled d levels too high, so such a compound's gap is typically 0.6 to 1.1 eV too narrow, and can close.", "With spin–orbit coupling a gap in r²SCAN+rVV10 is usually too narrow, so it needn't be nearer the real one than the gap without."], "caution": "Some of these results are doubtful; see the notes after them.", "structure": {"cell": {"a": 13.753, "b": 6.366, "c": 6.272, "beta": 116.12}, "sites": [["Ag", "4c", 0.1113, 0, 0.8247], ["In", "4c", 0.1216, 0.4691, 0.3816], ["Te", "2a", 0, 0.735, 0], ["Te", "4c", 0.248, 0.2225, 0.2353], ["S", "2b", 0, 0.2532, 0.5]], "relaxed_in": "r²SCAN+rVV10", "starting_structure": "a calculated one, made by putting other elements into a structure from the Materials Project or the Crystallography Open Database and relaxing it with the learned potential PET-OMat"}, "values": {"host_band_gap_eV": 1.06, "p_type_limit_above_valence_band_eV": 0.01, "n_type_limit_below_conduction_band_eV": 0.13, "growth_for_these_limits": "the best for each doping"}, "ground_state": {"method": "r²SCAN+rVV10", "program": "our DFT code", "energy_above_hull_meV_per_atom": 22, "magnetic_order": "none"}, "notes_on_the_results": {"notes": ["Aligned by the mean electrostatic potential, HSE06's valence-band top lies 0.29 eV below r²SCAN+rVV10's, and its conduction-band bottom 0.18 eV above r²SCAN+rVV10's, whose gap is 0.59 eV with the supercell's settings. These values leave out spin–orbit coupling, which narrows the ground state's gap by 0.11 eV. The chemical potentials are bounded by the crystal's competing phases, calculated in our DFT code with r²SCAN+rVV10 at 0 K. Any lower form of its own formula is ignored. These energies put the crystal 22 meV per atom above its competing phases of other formulas, which is within the functional's error, so it is taken as level with them, which narrows the chemical potentials' range or fixes them.", "p-type limit: 0.01 eV, counted from the valence-band top into the gap. With the Fermi level there, In on Ag (2+) costs nothing. By HSE06's edges that is too near the edge to tell whether p-type doping is hindered. This is with chemical potentials, counted from the elements at 0 K, of −0.12 eV for Ag, −1.18 eV for In, 0.00 eV for Te and −0.53 eV for S, in equilibrium with elemental Te, solid Ag₂Te from the Materials Project, solid AgIn₅S₈ from the Materials Project and solid AgInTe₂ from the Materials Project.", "In that growth, with the Fermi level at the valence-band top, the formation energies, in the order in which the donors would pin it, are −0.02 eV for In on Ag (2+), 0.24 eV for interstitial Ag (+), 1.52 eV for interstitial In (3+), 1.69 eV for Te on Ag (3+), 1.43 eV for the S vacancy (2+), 1.56 eV for interstitial In (2+, spin 1/2), 1.62 eV for the Te vacancy (2+), 0.86 eV for In on Ag (+, spin 1/2), 2.61 eV for In on Te (3+), 2.75 eV for In on S (3+), 1.04 eV for Te on Ag (+), 1.08 eV for Te on In (+), 2.46 eV for In on S (2+, spin 1/2), 2.66 eV for In on Te (2+, spin 1/2), 1.50 eV for Ag on S (+), 1.71 eV for Ag on Te (+), 1.83 eV for interstitial In (+), 1.93 eV for S on Ag (+), 2.33 eV for In on Te (+), 2.38 eV for In on S (+), 2.43 eV for S on In (+) and 2.69 eV for the Te vacancy (+, spin 1/2). Where a defect costs more at a greater charge, by these energies it never takes that charge with the Fermi level in the gap. In on Ag (2+) has 1 S at 2.55 Å and 3 Te at 2.79 Å, where Ag had 1 S at 2.52 Å and 3 Te at 2.77 to 2.81 Å.", "n-type limit: 0.13 eV, counted from the conduction-band bottom into the gap. With the Fermi level there, the Ag vacancy (−) costs nothing. By HSE06's edges that is too near the edge to tell whether n-type doping is hindered. This is with chemical potentials, counted from the elements at 0 K, of 0.00 eV for Ag, −0.81 eV for In, −0.24 eV for Te and −0.77 eV for S, in equilibrium with elemental Ag, solid Ag₂Te from the Materials Project, solid AgIn₅S₈ from the Materials Project and solid AgInTe₂ from the Materials Project.", "In that growth, with the Fermi level at the conduction-band bottom, the formation energies, in the order in which the acceptors would pin it, are −0.13 eV for the Ag vacancy (−), 0.32 eV for Ag on In (2−), 1.14 eV for the In vacancy (3−), 1.22 eV for the S vacancy (2−), 1.39 eV for the In vacancy (2−, spin 1/2), 1.43 eV for the Te vacancy (2−), 0.85 eV for Ag on In (−, spin 1/2), 2.04 eV for interstitial S (2−), 1.04 eV for the S vacancy (−, spin 1/2), 4.20 eV for In on Te (3−), 3.16 eV for In on Te (2−, spin 1/2), 1.65 eV for the Te vacancy (−, spin 1/2), 1.75 eV for Ag on Te (−), 1.78 eV for interstitial S (−, spin 1/2), 1.79 eV for Ag on S (−), 2.22 eV for In on Te (−) and 2.33 eV for In on S (−). Where a defect costs more at a greater charge, by these energies it never takes that charge with the Fermi level in the gap. For interstitial Te (2−) and In on S (3−) there is only a rough estimate from PBEsol, by which each would pin the Fermi level later. Around the Ag vacancy (−), its nearest S (at first 2.52 Å away) moves about 0.15 Å inwards, and its 3 nearest Te (at first 2.77 to 2.81 Å away) move about 0.25 Å inwards.", "S on Ag (3+), S on Ag (2+), S on In (3+), S on In (2+), Te on Ag (2+), Te on In (3+), Te on In (2+), Ag on S (3+), Ag on S (2+), Ag on Te (3+), Ag on Te (2+), In on S (5+), In on S (4+), In on Te (5+) and In on Te (4+) are left out, since each doesn't hold that charge here, and takes electrons from the valence band or from distant atoms. Ag on S (3−), Ag on S (2−), Ag on Te (3−) and Ag on Te (2−) are left out, since each doesn't hold that charge here, and gives electrons to the conduction band or to distant atoms. Whether a defect holds a charge was tested only in PBEsol or r²SCAN, so a state that is left out might be held with the Fermi level between r²SCAN's band edge and HSE06's. Both limits lie beyond r²SCAN's own band edges, so such a state could pin the Fermi level sooner. A hole or an electron in a wide orbital that is made of a band's own states is taken to move with that band's edge from r²SCAN to HSE06. The formation energies above include that change, which is 0.18 eV for the Te vacancy (+, spin 1/2), 0.58 eV for In on S (3+), 0.29 eV for In on S (2+, spin 1/2), 0.29 eV for In on Te (2+, spin 1/2), 0.29 eV for the Te vacancy (−, spin 1/2), 0.29 eV for the In vacancy (2−, spin 1/2), 0.29 eV for Ag on In (−, spin 1/2), 0.37 eV for In on Te (3−) and 0.18 eV for In on Te (2−, spin 1/2)."]}, "run_times": {"this_property": ["Our DFT code, r²SCAN single point, 2 runs (8 atoms): 9 s (36 k-points) and 50 s (147 k-points) on 4 vCPUs.", "Our DFT code, r²SCAN single point with band energies, 3 runs (8 atoms): from 18 s (96 k-points, bands at 5 k-points) to 88 s (96 k-points, bands at 141 k-points) on 4 vCPUs, summing to 2.1 min.", "Our DFT code, HSE06 single point with band energies (8 atoms, 60 k-points, bands at 1 k-point): 2.1 min on 16 vCPUs (AMD EPYC).", "Our DFT code, HSE06 single point (8 atoms, 60 k-points): 2.0 min on 16 vCPUs (AMD EPYC).", "Our DFT code, r²SCAN DFPT Γ-point phonons, permittivity and Born charges with their ground state (8 atoms, 147 k-points, further k-points of its own for the field's response): 9.1 min on 4 vCPUs (Intel Xeon 6975P-C).", "pydefect, finite-size charge corrections, 149 runs: 2 to 3 s each on 4 vCPUs, summing to 5.0 min.", "Its runs, timed or not, include those on the perfect crystal, and any on an element, but not those behind its hull of competing phases."]}}